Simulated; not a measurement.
{"formula": "La4YIn5", "space_group": "P4/mmm", "property": "relaxed structure and formation energy", "method": {"name": "r²SCAN", "program": "dft", "known_error": "On alloys and other crystals with few anions or none in our tests, it missed measured formation enthalpies by 0.05 eV per atom and volumes by 1.5% on average. Its competing phases and elements may have used any of our builds. Put on one zero, their energies agreed within 0.13 meV per atom in nine of ten, but about one magnetic run in fifty ended in another state."}, "notes": ["DFT took every step of the relaxation. No distortion of lower symmetry was looked for, except any that an order of spins or orbitals brings, so the crystal may be unstable against one.", "The hull is built from a list of measured and predicted phases of these elements, in the same method. Most of those were relaxed by a learned potential and then loosely by DFT, which in a few left the potential's cell as it was.", "In our tests the cohesive energies of 22 transition metals missed by 0.4 eV per atom on average, and a compound carries its elements' errors in proportion.", "The states at the Fermi level are averaged over about 0.1 eV.", "A label such as La1 counts that element's sites, in the structure's order.", "The formation energy is relative to double hcp La, hcp Y (ferromagnetic in r²SCAN, unlike the real metal; the moments lower that metal by about 40 meV per Y atom) and tetragonal In.", "Our list of phases has no other structure of this formula, so none was compared."], "caution": "Some of these results are doubtful; see the notes after them.", "values": {"formation_energy_eV_per_atom": -0.637, "energy_above_hull_meV_per_atom": 19, "cohesive_energy_eV_per_atom": 3.82, "band_gap_eV": 0.0, "states_at_fermi_level_per_eV_per_atom": 0.43, "unenhanced_sommerfeld_coefficient_mJ_per_K2_per_mol_of_atoms": 1.02, "density_g_per_cm3": 6.74, "volume_Å3_per_atom": 30.05, "magnetic_order": "none", "dimensions_of_bonding": 3, "is_polar": false, "nearest_neighbours_Å": {"Y–In": 3.25, "La–In": 3.42}, "neighbours": {"La1": "8 In (4 at 3.42 and 4 at 3.45 Å), 1 Y at 3.84 Å and 4 La at 3.88 Å", "La2": "8 In (4 at 3.42 and 4 at 3.43 Å) and 4 La at 3.88 Å", "Y": "8 In at 3.25 Å and 2 La at 3.84 Å", "In1": "8 La at 3.42 Å", "In2": "4 Y at 3.25 Å, 4 La at 3.45 Å and 1 In at 3.50 Å", "In3": "8 La (4 at 3.42 and 4 at 3.43 Å)"}, "shortest_distances_of_other_pairs_Å": {"Y–Y": 3.88}, "lowest_mixture_of_other_formulas": [{"formula": "LaIn", "space_group": "I4/mmm", "share_of_atoms": 0.567, "formation_energy_eV_per_atom": -0.66, "structure_is_from": "our own calculations"}, {"formula": "La2Y3In4", "space_group": "P2_1/c", "share_of_atoms": 0.3, "formation_energy_eV_per_atom": -0.635, "structure_is_by_analogy": true}, {"formula": "La3In5", "space_group": "Cmcm", "share_of_atoms": 0.133, "formation_energy_eV_per_atom": -0.686, "structure_is_by_analogy": true}], "energy_above_that_mixture_meV_per_atom": 19}, "structure": {"cell": {"a": 3.876, "c": 20}, "sites": [["La", "2g", 0, 0, 0.192], ["La", "2g", 0, 0, 0.3973], ["Y", "1a", 0, 0, 0], ["In", "1d", 0.5, 0.5, 0.5], ["In", "2h", 0.5, 0.5, 0.0875], ["In", "2h", 0.5, 0.5, 0.2943]], "relaxed_in": "r²SCAN", "before_relaxation": {"source": "a calculated one from the Alexandria database", "space_group": "P4/mmm", "cell": {"a": 3.876, "c": 19.977}, "sites": [["La", "2g", 0, 0, 0.1924], ["La", "2g", 0, 0, 0.3975], ["Y", "1a", 0, 0, 0], ["In", "1d", 0.5, 0.5, 0.5], ["In", "2h", 0.5, 0.5, 0.0884], ["In", "2h", 0.5, 0.5, 0.2948]]}}, "notes_on_the_results": {"notes": ["Started from a learned potential's guess instead, DFT relaxes the crystal into another form, which isn't clearly lower.", "No lower state came from starting with parallel spins."]}, "run_times": {"relaxation_and_ground_state": ["The learned potential PET-MAD, first guess at the structure, which DFT may not use (10 atoms): 16 s on 4 vCPUs (AMD EPYC).", "r²SCAN single point, 15 runs: from 11 s (10 atoms, 100 k-points, light settings) to 57 s (20 atoms, 50 k-points, spin-polarised, light settings) on 4 vCPUs, summing to 6.8 min.", "r²SCAN single point, 4 runs (spin-polarised): from 31 s (20 atoms, 81 k-points, light settings) to 52 s (20 atoms, 64 k-points, light settings) on 16 vCPUs (AMD EPYC), summing to 2.5 min.", "r²SCAN relaxation, 4 runs (10 atoms): from 10 s (128 k-points, 4 steps) to 53 s (392 k-points, spin-polarised, 5 steps) on 16 vCPUs (AMD EPYC), summing to 1.8 min.", "r²SCAN relaxation (10 atoms, 50 k-points, 4 steps): 17 s on 4 vCPUs (AMD EPYC).", "r²SCAN single point with band energies (10 atoms, 144 k-points, bands at 96 k-points): 15 s on 16 vCPUs (AMD EPYC).", "Together these used 1.7 vCPU-hours."]}}